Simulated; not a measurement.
{"formula": "Th3PuN6", "space_group": "P-1", "property": "refractive index and optical absorption", "method": {"name": "r²SCAN by independent particles, moved to HSE06's gap, without excitons, local fields, phonons or spin–orbit coupling", "program": "dft", "known_error": "We have no test on magnets, and in our tests on 54 other crystals with direct gaps over 1.2 eV, it missed the refractive index measured below the gap by 3% on average."}, "notes": ["Spin–orbit coupling, which is left out, splits a partly filled f shell, and may change the gap and this spectrum markedly.", "The onsets share the error of HSE06's gap. We have no test on such magnets, and in our tests on four magnetic dioxides of actinides HSE06 missed the measured gap by 0.3 eV on average.", "The remaining notes are on the crystal's structure and ground state.", "A partly filled 5f shell has several states in r²SCAN, and a calculation can end in one that is up to 0.1 eV per atom above the lowest, with another gap and another ranking of the magnetic orders. An order of the 5f electrons can distort a crystal far more here than it really does: in our tests it strained a cubic one by 3.5%.", "r²SCAN puts the filled 5f levels of plutonium too high and the empty ones too low, so the real gap may be much wider than r²SCAN's.", "With spin–orbit coupling a gap in r²SCAN is usually too narrow, so it needn't be nearer the real one than the gap without.", "r²SCAN can choose the wrong magnetic order, or give one to a crystal that really has none."], "caution": "Some of these results are doubtful; see the notes after them.", "structure": {"cell": {"a": 6.928, "b": 7.005, "c": 7.053, "alpha": 91.99, "beta": 91.51, "gamma": 92.37}, "sites": [["Th", "2i", 0.0562, 0.7552, 0.5634], ["Th", "2i", 0.2481, 0.4415, 0.946], ["Th", "2i", 0.438, 0.9417, 0.2501], ["Pu", "1a", 0, 0, 0], ["Pu", "1h", 0.5, 0.5, 0.5], ["N", "2i", 0.0328, 0.6971, 0.8998], ["N", "2i", 0.0919, 0.9646, 0.302], ["N", "2i", 0.2136, 0.4436, 0.5753], ["N", "2i", 0.2899, 0.0874, 0.9667], ["N", "2i", 0.4143, 0.802, 0.5574], ["N", "2i", 0.4419, 0.5895, 0.1943]], "relaxed_in": "r²SCAN", "starting_structure": "a calculated one from the Alexandria database"}, "values": {"refractive_index_at_long_wavelengths": 2.77, "electronic_permittivity": 7.69, "refractive_index_at_589_nm": 3.01, "refractive_index_at_589_nm_by_polarisation": {"at 42° from c": 2.72, "at 29° from b": 3.06, "at 35° from a": 3.22}, "birefringence_at_long_wavelengths": 0.172, "birefringence_at_589_nm": 0.492, "abbe_number": null, "onset_of_direct_absorption_at_1_per_μm_eV": 1.99, "onset_above_band_gap_eV": 0.04, "onset_of_direct_absorption_at_10_per_μm_eV": 2.64, "direct_absorption_at_589_nm_per_μm": 2.3, "efficiency_of_an_ideal_solar_cell_0.5_μm_thick_by_direct_absorption_percent": 20.9}, "ground_state": {"method": "r²SCAN", "program": "dft", "energy_above_hull_meV_per_atom": 11, "magnetic_order": "antiferromagnetic", "kind_of_order_is_decided_in_this_method": false}, "notes_on_the_results": {"notes": ["Every transition is moved up by 1.10 eV, which makes the least direct gap 1.96 eV, as in HSE06. That is also its band gap.", "The transition across r²SCAN's least direct gap is forbidden or nearly so: its Kane energy 2|p|²/m is under 0.01 eV. The first transition at that point whose mean Kane energy is 1 eV or more lies 2.52 eV higher.", "Some polarisation reaches 1 per μm at 1.97 eV, and at 2.44 eV all of them do, a spread of 0.47 eV. The first polarisation lies at 31° from c and the last at 39° from b, 79° apart. In between, the strongest absorption falls back to 1.5 per μm, at 2.17 eV.", "Up to 9 eV, the mean ε₂, smoothed by 0.1 eV, has a peak of 8.9 at 5.9 eV.", "Light of 589 nm lies above the direct gap, so the index there is the real part of a complex one, which we haven't tested and which can change fast with the wavelength. The mean index rises by 0.3155 from 656 to 486 nm, for an Abbe number of 6.4, which doesn't count, since the crystal absorbs at or near those wavelengths.", "Sunlight (AM1.5G) offers 15.6 mA/cm² above the band gap of 1.96 eV, of which a film 500 nm thick on a mirror, with no reflection at its front, absorbs 13.7. With only the radiative loss of a perfect absorber with that gap, a film's efficiency would be 20.9%. That is as uncertain as the absorption near the edge.", "The shift exceeds the gap that it corrects, so the strength of the absorption near the edge is uncertain. Where that absorption is strong, the index is uncertain too, even at long wavelengths. In a magnet one shift for all transitions is crude, and those within an ion's own shell, which colour many such crystals, are missing. With Pu, spin–orbit coupling could lower the edge by anything from almost nothing to about 1.2 eV, and no value from this spectrum is corrected for that. If p, d or f levels of Pu form a band edge, spin–orbit coupling mixes them, which can brighten a weak or forbidden transition, though not one that parity forbids, and can shrink the spread between polarisations. r²SCAN misplaces the f levels of Pu, so the transitions from or to them are unreliable.", "The remaining notes are on the crystal's structure and ground state.", "The crystal's relaxation began in space group R-3 with 20 atoms in the primitive cell, and didn't keep that symmetry.", "The ground state's moments on plutonium are the spins alone, without the orbital moments that spin–orbit coupling brings. The real moments on plutonium, and their order, may be quite different, or they may vanish.", "The magnetic order is undecided, since the lowest states are too close to rank with confidence.", "The ground state's band edges weren't searched for again with spin–orbit coupling, so its gap with that may be too wide."]}, "run_times": {"this_property": ["HSE06 single point with band energies (40 atoms, 12 k-points, bands at 6 k-points, spin-polarised): 38 min on 32 vCPUs (Intel Xeon).", "PBEsol+U single point, 2 runs (40 atoms, 6 k-points, spin-polarised): 2.4 to 4.2 min each on 4 vCPUs (Intel Xeon).", "PBEsol+U search for the lowest filling of the orbitals (40 atoms, 6 k-points, spin-polarised, light settings): 8.8 min on 4 vCPUs (AMD EPYC).", "HSE06 single point, with its SCF unconverged (40 atoms, 12 k-points, spin-polarised): 3.0 min on 32 vCPUs (AMD EPYC).", "HSE06 single point (40 atoms, 12 k-points, spin-polarised): 16 min on 32 vCPUs (AMD EPYC).", "r²SCAN single point with independent-particle optics, 2 runs (40 atoms, 64 k-points, spin-polarised): 11 min (1 k-point for the optics, 246 empty bands) and 2.1 h (329 empty bands, k·p interpolation between the k-points) on 16 vCPUs (Intel Xeon).", "Together these used 68 vCPU-hours."]}}